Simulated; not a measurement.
{"formula": "Ba5Cr5O14", "space_group": "C2/m", "property": "dielectric response", "method": {"name": "PBEsol+U (U = 2.8 eV on Cr) perturbation theory, at 0 K, in its magnetic order", "program": "dft", "known_error": "In our tests of PBEsol on magnetic insulators, nearly all with a U, the electronic permittivity was typically 17% above the measured one (17 crystals, whose mean errors ran from 5 to 40%), and the static one typically 15% off, mostly too high, and at worst by about 43% (19, many measured at room temperature)."}, "notes": ["The remaining notes are on the crystal's structure and ground state.", "In our tests on oxides, the gap in r²SCAN with a U missed measured ones by 0.5 eV on average, and was about as often too wide as too narrow.", "r²SCAN+U can choose the wrong magnetic order, or give one to a crystal that really has none.", "With a U, an order of the d orbitals can distort a crystal far more than it really does."], "caution": "Some of these results are doubtful; see the notes after them.", "structure": {"cell": {"a": 9.958, "b": 5.726, "c": 11.945, "beta": 90.3}, "sites": [["Ba", "2a", 0, 0, 0], ["Ba", "4i", 0.332, 0, 0.5781], ["Ba", "4i", 0.3346, 0, 0.2304], ["Cr", "2c", 0, 0, 0.5], ["Cr", "4i", 0.0038, 0, 0.2899], ["Cr", "4i", 0.332, 0, 0.8665], ["O", "4i", 0.1529, 0, 0.3972], ["O", "4i", 0.1658, 0, 0.8064], ["O", "4i", 0.3324, 0, 0.008], ["O", "8j", 0.0723, 0.2241, 0.6004], ["O", "8j", 0.0842, 0.2498, 0.1918]], "relaxed_in": "r²SCAN+U (U = 1 eV on Cr)", "starting_structure": "a calculated one from the Materials Project"}, "values": {"static_permittivity": null, "electronic_permittivity": null, "ionic_permittivity": null, "refractive_index": null, "principal_refractive_indices": null, "birefringence": null, "reflectance_below_the_gap": null, "electronic_polarisability_Å3_per_formula_unit": null, "static_permittivity_tensor": null, "electronic_permittivity_tensor": null, "born_charges_e": null, "infrared_active_frequencies_cm-1": null, "permittivity_that_each_adds": null, "other_optical_frequencies_cm-1": null, "highest_polar_longitudinal_frequency_cm-1": null}, "ground_state": {"method": "r²SCAN+U", "program": "dft", "energy_above_hull_meV_per_atom": 0, "magnetic_order": "ferrimagnetic"}, "notes_on_the_results": {"notes": ["In r²SCAN+U the gap is under 0.3 eV, so the crystal was relaxed again in PBEsol+U, with a U of 2.8 eV on Cr. These results are for that crystal, and the structure that is given is the one from which it began. The new cell is 2.3% smaller, and its gap on the k-mesh is 0.10 eV.", "The numbers that follow are only as calculated, and are too unsure to count as results. In PBEsol+U the gap is only 0.10 eV, just under our limit of 0.1 eV, below which the response to a field may not be converged.", "Electronic permittivity ε∞, with the ions held: 5.58 along b, and from 5.37 to 7.38 in the plane of a and c, with a mean of 6.11. Well below the gap and above the vibrations, the mean gives a refractive index of 2.472, and the birefringence is 0.399. The least direct gap is only 0.10 eV in PBEsol+U, whose gaps are usually too narrow, so the electronic permittivity and the figures that grow with it may be too large. In our tests r²SCAN's ε∞ was 7% above measurement in GaAs, but 29% in Cu₂O, whose band edge has d states.", "Born charges in e, as means over directions, with their range over an element's sites: Ba +2.78 to +3.17, Cr +3.12 to +4.12, O −2.58 to −2.18.", "The static permittivity is too unsure to count as a result. A vibration at Γ is imaginary, at 46i cm⁻¹, so in PBEsol+U the crystal would distort, unless zero-point motion or heat holds it. The ions' response holds only at a minimum. Moving the atoms along the vibration at 46i cm⁻¹ would lower the space group to Cm. From the electrons and the real vibrations alone, the static permittivity would be 18.8 along b, and from 16.9 to 20.1 in the plane of a and c, with a mean of 18.6. That leaves out a polar vibration that came out imaginary or at zero, so a real crystal's value may be far higher for a field along that vibration's dipole.", "Optical vibrations at Γ, without the longitudinal shift, run from 46i to 835 cm⁻¹, and number 69. Other imaginary ones lie at 46i cm⁻¹. The lowest optical vibration's kinetic energy is 56% Ba and 43% O, and the highest one's 82% O and 18% Cr. With the field that a long polar wave brings, the highest frequency in any direction is 882 cm⁻¹.", "By site, the lowest vibration's kinetic energy is 53% Ba1 and 34% O3.", "The remaining notes are on the crystal's structure and ground state.", "The crystal's structure is within 0.1 Å of space group P-3m1.", "The crystal's relaxation began in space group P-3m1 with 24 atoms in the primitive cell, and didn't keep that symmetry."]}, "run_times": {"this_property": ["PBEsol+U single point, 14 runs (24 atoms, spin-polarised): from 14 s (16 k-points, light settings) to 82 s (30 k-points) on 4 vCPUs (AMD EPYC), summing to 7.7 min.", "PBEsol+U single point (24 atoms, 128 k-points, spin-polarised): 30 s on 16 vCPUs (AMD EPYC).", "PBEsol+U search for the lowest filling of the orbitals, 2 runs (24 atoms, 9 k-points, spin-polarised, light settings): 18 to 68 s each on 4 vCPUs (AMD EPYC).", "PBEsol+U relaxation, 2 runs (24 atoms, spin-polarised): 27 s (120 k-points, 2 steps) and 33 s (50 k-points, 8 steps) on 16 vCPUs (AMD EPYC).", "PBEsol+U single point with band energies, 2 runs (24 atoms, 120 k-points, spin-polarised): 24 s (bands at 13 k-points) and 42 s (bands at 126 k-points) on 16 vCPUs (AMD EPYC).", "PBEsol+U DFPT Γ-point phonons, permittivity and Born charges with their ground state (24 atoms, 120 k-points, further k-points of its own for the field's response, spin-polarised): 9.3 min on 16 vCPUs (AMD EPYC).", "Together these used 3.8 vCPU-hours."]}}